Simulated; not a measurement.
{"formula": "C3H8NaO6P", "space_group": "P2_1/c", "property": "band gap under pressure", "method": {"name": "r²SCAN+rVV10, from cells of slightly less and more volume with the shape and atoms relaxed, at 0 K", "program": "dft", "known_error": "In our tests of r²SCAN on nine mostly stiff crystals without moments, the gap's dE/d ln V was on average 1.0 eV from the measured one and its dE/dP 7 meV per GPa, though a soft crystal's error per GPa can be many times that."}, "notes": ["The remaining notes are on the crystal's structure and ground state.", "The gap in r²SCAN+rVV10 is typically 20 to 30% too narrow, by our tests."], "caution": "Some of these results are doubtful; see the notes after them.", "structure": {"cell": {"a": 5.876, "b": 9.464, "c": 13.569, "beta": 113.46}, "sites": [["Na", "4e", 0.167, 0.0128, 0.141], ["H", "4e", 0.051, 0.0053, 0.5973], ["H", "4e", 0.0413, 0.0131, 0.2953], ["H", "4e", 0.1131, 0.2084, 0.7638], ["H", "4e", 0.264, 0.0315, 0.428], ["H", "4e", 0.2832, 0.1227, 0.952], ["H", "4e", 0.3305, 0.0187, 0.8752], ["H", "4e", 0.3736, 0.7256, 0.1402], ["H", "4e", 0.3891, 0.1274, 0.5814], ["C", "4e", 0.0994, 0.5268, 0.8769], ["C", "4e", 0.1508, 0.685, 0.8806], ["C", "4e", 0.1981, 0.7467, 0.9899], ["P", "4e", 0.432, 0.7238, 0.8521], ["O", "4e", 0.0498, 0.2383, 0.1956], ["O", "4e", 0.1022, 0.6432, 0.5004], ["O", "4e", 0.2213, 0.0969, 0.8764], ["O", "4e", 0.3551, 0.674, 0.0713], ["O", "4e", 0.3677, 0.6853, 0.7364], ["O", "4e", 0.4813, 0.1278, 0.111]], "relaxed_in": "r²SCAN+rVV10", "starting_structure": "a measured one from the Crystallography Open Database"}, "values": {"gap_slope_with_pressure_meV_per_GPa": -33.5, "gap_slope_with_log_volume_eV": 0.75, "least_direct_gap_slope_with_log_volume_eV": 0.75, "hydrostatic_bulk_modulus_GPa": 22.3}, "ground_state": {"method": "r²SCAN+rVV10", "program": "dft", "energy_above_hull_meV_per_atom": 176, "band_gap_eV": 4.81, "magnetic_order": "none"}, "notes_on_the_results": {"notes": ["With 2% less and more volume (steps of 0.02 in ln V), and the shape and atoms relaxed, the pressure changes by +0.48 and −0.41 GPa, which is a bulk modulus of 22.3 GPa. Each 1% of volume changes a by 0.42%, b by 0.44% and c by 0.15%, and the angles too.", "The r²SCAN+rVV10 gap changes by −15 meV when squeezed and by +15 meV when stretched, so dE/d ln V is 0.75 eV and dE/dP is −33.5 meV per GPa.", "The gap stays direct, so the least direct gap has nearly the same slope.", "A slope of under 1 eV in the volume is within the method's error, so even its sign is unsure."]}, "run_times": {"this_property": ["r²SCAN+rVV10 relaxation in a fixed cell, 7 runs (76 atoms, 60 k-points): from 93 s (6 steps) to 3.1 min (9 steps) on 16 vCPUs (Intel Xeon), summing to 15 min.", "r²SCAN+rVV10 single point with band energies, 3 runs (76 atoms, 16 k-points): from 27 s to 60 s (both of those: bands at 40 k-points) on 16 vCPUs (Intel Xeon), summing to 2.0 min.", "Together these used 4.6 vCPU-hours."]}}